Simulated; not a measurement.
{"formula": "YNiSi3", "space_group": "Cmmm", "property": "relaxed structure and ground state", "method": {"name": "r²SCAN+rVV10", "program": "dft", "in_general": "The crystal is relaxed with density functional theory in a plane-wave PAW code, using r²SCAN+rVV10, with spin. That is r²SCAN, a meta-GGA functional, with the nonlocal rVV10 term for dispersion forces. DFT starts from a learned potential's guess (PET-MAD or PET-OMat) where that lies near the starting structure, and from the starting structure too where the guess goes far. A few collinear magnetic orders are tried wherever a moment survives, and the relaxation keeps the starting symmetry unless such an order lowers it. All this is at 0 K, for perfectly ordered crystals, without zero-point energy, spin–orbit coupling or a Hubbard U."}, "structure": {"cell": {"a": 3.914, "b": 20.907, "c": 3.945}, "sites": [["Y", "4i", 0, 0.1688, 0], ["Ni", "4j", 0, 0.3901, 0.5], ["Si", "4i", 0, 0.4438, 0], ["Si", "4j", 0, 0.0562, 0.5], ["Si", "4j", 0, 0.2824, 0.5]], "relaxed_in": "r²SCAN+rVV10", "starting_structure": "a calculated one from the Materials Project", "before_relaxation": {"space_group": "Cmmm", "cell": {"a": 3.916, "b": 20.938, "c": 3.96}, "sites": [["Y", "4i", 0, 0.1688, 0], ["Ni", "4j", 0, 0.3902, 0.5], ["Si", "4i", 0, 0.4438, 0], ["Si", "4j", 0, 0.0562, 0.5], ["Si", "4j", 0, 0.2825, 0.5]]}}, "values": {"volume_Å3_per_atom": 16.14, "density_g_per_cm3": 4.77, "formation_energy_eV_per_atom": -0.729, "cohesive_energy_eV_per_atom": 5.47, "band_gap_eV": 0.0, "magnetic_order": "none"}, "notes_on_the_results": {"notes": ["Relaxed YNiSi₃: space group Cmmm, 10 atoms in the primitive cell, 16.14 Å³ per atom, 4.77 g/cm³", "Neighbours: Y has 10 Si at 2.96 to 3.09 Å and 4 Ni at 3.04 Å. Ni has 5 Si (1 at 2.25, 2 at 2.26 and 2 at 2.27 Å) and 4 Y at 3.04 Å. Si1 has 2 Ni at 2.27 Å, 1 Si at 2.35 Å and 2 Y at 3.06 Å [4 more Si at 2.78 Å]. Si2 has 2 Ni at 2.26 Å, 1 Si at 2.35 Å and 2 Y at 3.07 Å [4 more Si at 2.78 Å]. Si3 has 1 Ni at 2.25 Å, 2 Si at 2.38 Å and 6 Y (4 at 2.96 and 2 at 3.09 Å). The shortest Y–Y distance is 3.91 Å and Ni–Ni 3.91 Å.", "Formation energy: −0.729 eV per atom, from hcp Y (space group P6_3/mmc, ferromagnetic in r²SCAN+rVV10, unlike the real metal; the moments lower it by about 40 meV per atom), ferromagnetic fcc Ni (space group Fm-3m) and Si (space group Fd-3m).", "Magnetism: no moments. No lower state came from starting with parallel spins.", "Band gap (r²SCAN+rVV10): none, so it is a metal. The density of states at the Fermi level, averaged over about 0.1 eV, is 0.24 per eV per atom."]}, "run_times": {"this_calculation": ["r²SCAN+rVV10 single point, 2 runs (10 atoms): 8 s (60 k-points, spin-polarised) and 8 s (243 k-points, light settings) on 4 vCPUs (AMD EPYC).", "r²SCAN+rVV10 single point, 3 runs (10 atoms): from 6 s (243 k-points, spin-polarised, light settings) to 22 s (640 k-points) on 16 vCPUs, summing to 34 s.", "r²SCAN+rVV10 relaxation, 2 runs (10 atoms): 10 s (640 k-points, 4 steps) and 14 s (240 k-points, 5 steps) on 16 vCPUs (AMD EPYC).", "r²SCAN+rVV10 single point with band energies (10 atoms, 280 k-points, bands at 270 k-points): 7 s on 16 vCPUs (AMD EPYC).", "Together these used 18 vCPU-minutes."]}}